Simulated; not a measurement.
{"title": "The residual resistivity of ZrSi2 (C49) with O between the sites, 2.9 for each 100 of all its sites", "composition, at.%": {"Zr": 32.4, "Si": 64.8, "O": 2.9}, "the perfect crystal": "ZrSi2 (C49), Cmcm (63)", "series": ["The residual resistivity of ZrSi2 (C49) with O between the sites", "The residual resistivity of ZrSi2 (C49) with defects, about 3 for each 100 of all the crystal's sites", "The residual resistivity of conductors with O between the sites, about 3 for each 100 of all the crystal's sites"], "method": "The Kubo–Greenwood formula, summed by our own script on the levels and velocities of plane-wave PAW DFT in VASP 6.6.1, in r²SCAN, PBEsol and LDA, all on structures that PBEsol relaxed at 520 eV on 2×2×2 k-points. Each method has one self-consistent run on each cell, on 8 other inequivalent k-points, at 400 eV, with a Gaussian smearing of 0.1 eV and the PBE PAW datasets O, Si and Zr_sv. The runs have no spin, and no moments were tried. A periodic cell conducts perfectly by itself, so each one's conductivity, as a mean over directions, was summed with an added scattering rate η of 0.1 to 0.5 eV (a Lorentzian's half width), and fitted to 1/(ρ + aη) + cη. The result is the cells' mean ρ, and the extrapolation is our own. The atoms are at rest, so it leaves out phonons, as well as grain boundaries, surfaces, spin–orbit coupling and localisation beyond the cell.", "structures found by": "Three supercells of different shapes each had 68 Zr and 136 Si sites. In each, 6 O atoms were put at random, but at least 2.45 Å apart, on images of one place. That place is the lowest that the learned potential PET-MAD found for a lone one, by relaxing it from 8 holes and points between neighbours. Each cell was shaken and relaxed on PET-MAD, and PBEsol then relaxed its atoms and its cell. The disorder is frozen in, and wasn't annealed. We didn't calculate whether the crystal would hold so much, or would hold it in this form, so a real film may instead have other defects, clusters or a second phase.", "our tests": "We compared about 680 of our results with about 3 defects for each 100 sites, in PBEsol, with the dilute limit by another method and program, which they needn't match exactly. In hosts with ample carriers, about 530 defects with no spin gave a median of 0.99 times that limit, with four fifths between 0.78 and 1.22 times, and all between 0.3 and 2.5. Another 70 weak scatterers, whose limit is under 5 µΩ·cm, gave 0.8 to 2.3 times, and 34 that were run with spin 0.2 to 1.9. In semimetals and other hosts with few carriers, 46 gave 0.1 to 3.3 times. That leaves out the cases that we call unresolved and ten whose guests lay in another place, and no larger amount was compared. The functionals share these errors, so their spread is no bound on them.", "lab check": "This method narrowly passed its lab check on crystals. r²SCAN (or PBEsol, for three with moments) was off by a factor of 1.32 on average, where our limit for passing is 1.35, against the measured residual resistivities of 21 crystals with 2 to 26% of vacancies or solutes. It gave 0.6 to 1.3 times the measured value, but 3.5 times for one nitride whose perfect crystal is unstable. It put in the right order all ten pairs that differ only in amount, and whose measured values differ by over 20%. None had interstitials or exchanged atoms, and none was of NiAl, TiN, Ru, Mo, Rh or Ir.", "doubts": ["Some of these results are doubtful; see the notes after them."], "results": {"r²SCAN": {"the residual resistivity, in µΩ·cm": 68.3, "the same from each cell alone, µΩ·cm": [94.2, 54.8, 55.8], "the same from η of 0.2 to 0.6 eV, µΩ·cm": 86.6, "the same for the perfect crystal, which should give zero, µΩ·cm": 5.4, "states at the Fermi level, per eV and atom": 0.23, "the perfect crystal's states there": 0.2}, "PBEsol": {"the same from each cell alone, µΩ·cm": [94.0, 59.2, 59.8], "the same from η of 0.2 to 0.6 eV, µΩ·cm": 90.2, "the same for the perfect crystal, which should give zero, µΩ·cm": 6.1, "states at the Fermi level, per eV and atom": 0.25, "the perfect crystal's states there": 0.23}, "LDA": {"the same from each cell alone, µΩ·cm": [92.1, 58.5, 59.4], "the same from η of 0.2 to 0.6 eV, µΩ·cm": 89.4, "the same for the perfect crystal, which should give zero, µΩ·cm": 6.3, "states at the Fermi level, per eV and atom": 0.25, "the perfect crystal's states there": 0.23}}, "the methods' range, as % of their mean": 4, "the resistivity over the number of defects for each 100 of all the sites, µΩ·cm": {"r²SCAN": 23, "PBEsol": 24, "LDA": 24}, "each element's rough share of the states at the Fermi level within the atoms' spheres, in r²SCAN, %": {"Zr": 68, "Si": 30, "O": 1}, "the relaxed cells, in PBEsol": {"density, g/cm³": 4.93, "the perfect crystal's density, g/cm³": 5.0, "swelling over the perfect crystal with as many sites, % by volume (unsure by 0.5 points or more)": 2.4, "a guest's mean number of host atoms within 1.25 times its distance from the second nearest": {"Si": 2.8, "Zr": 2.0}, "the largest principal strain of any cell against the perfect crystal, at equal volumes, % (unsure by up to 2 points)": 0.9, "rms move of the atoms from their sites, Å": 0.1, "shortest and typical distance from an atom of the first element to the nearest of the second, Å": {"O–O": [3.06, 4.71], "O–Zr": [2.08, 2.12], "O–Si": [1.65, 1.65], "Zr–Zr": [3.48, 3.59], "Zr–Si": [2.6, 2.69], "Si–Si": [2.35, 2.43]}}, "the first cell": {"vectors, Å": [[0.032, -14.76, -0.004], [3.714, -0.012, -14.629], [14.85, -0.03, 3.656]], "atoms, Å": [["O", 3.76, -5.12, -6.66], ["O", 16.67, -2.43, -8.22], ["O", 1.67, -2.49, -4.26], ["O", 15.03, -4.85, 0.71], ["O", 9.33, -12.42, -10.07], ["O", 11.19, -5.02, -6.39], ["Si", 5.58, -14.0, -11.9], ["Si", 5.61, -0.78, -13.73], ["Si", 5.59, -11.08, -13.73], ["Si", 5.62, -3.74, -11.89], ["Si", 3.77, -6.74, -4.56], ["Si", 3.73, -8.23, -6.41], ["Si", 3.79, -3.45, -6.46], ["Si", 3.74, -11.08, -4.57], ["Si", 3.78, -6.64, -0.91], ["Si", 3.77, -8.26, -2.73], ["Si", 3.8, -3.76, -2.67], ["Si", 3.75, -11.07, -0.91], ["Si", 7.46, -6.61, -11.89], ["Si", 3.74, -8.2, 0.91], ["Si", 3.72, -3.72, 0.9], ["Si", 7.38, -11.04, -11.93], ["Si", 5.57, -13.98, -8.23], ["Si", 5.58, -0.79, -10.07], ["Si", 5.56, -11.07, -10.06], ["Si", 5.69, -3.67, -8.27], ["Si", 5.6, -14.0, -4.58], ["Si", 5.56, -0.82, -6.4], ["Si", 5.58, -11.1, -6.4], ["Si", 5.67, -3.69, -4.55], ["Si", 5.59, -13.98, -0.9], ["Si", 5.58, -0.78, -2.73], ["Si", 5.61, -11.1, -2.74], ["Si", 5.61, -3.71, -0.89], ["Si", 9.31, -14.08, -11.91], ["Si", 5.57, -0.84, 0.9], ["Si", 5.6, -11.09, 0.91], ["Si", 9.32, -3.72, -11.89], ["Si", 7.47, -6.65, -8.24], ["Si", 7.45, -8.21, -10.07], ["Si", 7.45, -3.72, -10.08], ["Si", 7.38, -11.05, -8.2], ["Si", 7.47, -6.66, -4.55], ["Si", 7.45, -8.2, -6.4], ["Si", 7.44, -3.68, -6.4], ["Si", 7.45, -11.1, -4.57], ["Si", 7.46, -6.61, -0.92], ["Si", 7.46, -8.22, -2.73], ["Si", 7.44, -3.7, -2.73], ["Si", 7.45, -11.09, -0.91], ["Si", 11.17, -6.62, -11.88], ["Si", 7.47, -8.17, 0.91], ["Si", 7.43, -3.72, 0.91], ["Si", 11.22, -11.05, -11.92], ["Si", 9.31, -14.06, -8.23], ["Si", 9.29, -0.82, -10.07], ["Si", 9.11, -10.78, -10.07], ["Si", 9.24, -3.67, -8.27], ["Si", 9.29, -13.97, -4.59], ["Si", 9.28, -0.82, -6.4], ["Si", 9.29, -11.11, -6.4], ["Si", 9.24, -3.66, -4.53], ["Si", 9.29, -13.97, -0.91], ["Si", 9.27, -0.78, -2.74], ["Si", 9.29, -11.1, -2.74], ["Si", 9.28, -3.69, -0.91], ["Si", 13.04, -14.0, -11.9], ["Si", 9.27, -0.8, 0.92], ["Si", 9.3, -11.08, 0.91], ["Si", 13.0, -3.72, -11.88], ["Si", 11.16, -6.72, -8.25], ["Si", 11.17, -8.25, -10.08], ["Si", 11.15, -3.73, -10.07], ["Si", 11.22, -11.06, -8.21], ["Si", 11.16, -6.72, -4.55], ["Si", 11.17, -8.22, -6.4], ["Si", 10.97, -3.38, -6.39], ["Si", 11.15, -11.1, -4.58], ["Si", 11.15, -6.63, -0.92], ["Si", 11.16, -8.25, -2.73], ["Si", 11.09, -3.7, -2.76], ["Si", 11.15, -11.09, -0.92], ["Si", 11.15, -6.6, 2.73], ["Si", 11.17, -8.17, 0.91], ["Si", 11.08, -3.69, 0.91], ["Si", 14.88, -11.08, -11.89], ["Si", 13.03, -13.99, -8.23], ["Si", 12.99, -0.8, -10.07], ["Si", 13.01, -11.08, -10.07], ["Si", 13.07, -3.7, -8.25], ["Si", 13.0, -13.93, -4.58], ["Si", 12.96, -0.78, -6.39], ["Si", 13.01, -11.1, -6.41], ["Si", 13.05, -3.67, -4.53], ["Si", 12.98, -13.93, -0.92], ["Si", 12.95, -0.75, -2.76], ["Si", 13.01, -11.11, -2.75], ["Si", 12.92, -3.64, -1.0], ["Si", 13.01, -13.91, 2.74], ["Si", 12.95, -0.73, 0.93], ["Si", 13.01, -11.1, 0.92], ["Si", 12.92, -3.69, 2.83], ["Si", 14.9, -6.65, -8.23], ["Si", 14.88, -8.21, -10.07], ["Si", 14.78, -3.75, -10.07], ["Si", 14.88, -11.09, -8.23], ["Si", 14.83, -6.69, -4.56], ["Si", 14.89, -8.24, -6.41], ["Si", 14.76, -3.73, -6.36], ["Si", 14.86, -11.1, -4.57], ["Si", 14.84, -6.73, -0.94], ["Si", 14.85, -8.28, -2.75], ["Si", 14.79, -3.71, -2.78], ["Si", 14.87, -11.1, -0.92], ["Si", 14.88, -6.7, 2.74], ["Si", 14.87, -8.23, 0.9], ["Si", 14.36, -3.35, 0.95], ["Si", 14.87, -11.08, 2.74], ["Si", 16.73, -13.97, -8.23], ["Si", 16.69, -0.72, -10.07], ["Si", 16.73, -11.1, -10.07], ["Si", 16.99, -4.05, -8.22], ["Si", 16.73, -13.92, -4.57], ["Si", 16.7, -0.71, -6.38], ["Si", 16.72, -11.11, -6.41], ["Si", 16.64, -3.66, -4.61], ["Si", 1.88, -13.96, -4.56], ["Si", 1.86, -0.71, -6.42], ["Si", 1.88, -11.1, -6.4], ["Si", 2.28, -3.99, -4.59], ["Si", 1.89, -13.89, -0.9], ["Si", 1.83, -0.7, -2.69], ["Si", 1.89, -11.09, -2.74], ["Si", 1.95, -3.69, -0.88], ["Si", 3.73, -6.63, -11.88], ["Si", 3.73, -8.21, -13.72], ["Si", 3.8, -3.76, -13.76], ["Si", 3.73, -11.06, -11.89], ["Si", 3.74, -6.67, -8.23], ["Si", 3.73, -8.23, -10.06], ["Si", 3.81, -3.76, -10.02], ["Si", 3.73, -11.08, -8.23], ["Zr", 5.6, -5.89, -13.73], ["Zr", 5.58, -8.93, -11.9], ["Zr", 3.74, -13.21, -6.4], ["Zr", 3.74, -1.59, -4.52], ["Zr", 3.75, -13.2, -2.73], ["Zr", 3.73, -1.55, -0.92], ["Zr", 7.47, -13.21, -13.7], ["Zr", 7.43, -1.6, -11.9], ["Zr", 5.61, -5.88, -10.04], ["Zr", 5.58, -8.95, -8.23], ["Zr", 5.74, -5.88, -6.4], ["Zr", 5.61, -8.99, -4.57], ["Zr", 5.61, -5.87, -2.75], ["Zr", 5.61, -8.96, -0.91], ["Zr", 5.61, -5.86, 0.92], ["Zr", 9.32, -8.94, -11.92], ["Zr", 7.35, -13.22, -10.06], ["Zr", 7.43, -1.56, -8.24], ["Zr", 7.45, -13.23, -6.43], ["Zr", 7.43, -1.53, -4.56], ["Zr", 7.45, -13.23, -2.74], ["Zr", 7.43, -1.56, -0.92], ["Zr", 7.44, -13.22, 0.93], ["Zr", 11.15, -1.6, -11.9], ["Zr", 9.32, -5.86, -10.05], ["Zr", 9.3, -8.97, -8.21], ["Zr", 9.23, -5.87, -6.4], ["Zr", 9.3, -8.99, -4.56], ["Zr", 9.32, -5.85, -2.75], ["Zr", 9.31, -8.96, -0.91], ["Zr", 9.3, -5.85, 0.9], ["Zr", 13.04, -8.94, -11.9], ["Zr", 11.28, -13.25, -10.08], ["Zr", 11.16, -1.58, -8.26], ["Zr", 11.15, -13.22, -6.43], ["Zr", 11.12, -1.54, -4.54], ["Zr", 11.14, -13.22, -2.75], ["Zr", 11.11, -1.53, -0.92], ["Zr", 11.15, -13.21, 0.91], ["Zr", 14.84, -1.57, -11.87], ["Zr", 13.0, -5.88, -10.05], ["Zr", 13.04, -8.96, -8.23], ["Zr", 13.09, -5.93, -6.4], ["Zr", 13.01, -9.0, -4.57], ["Zr", 12.99, -5.85, -2.75], ["Zr", 13.01, -9.0, -0.91], ["Zr", 12.99, -5.81, 0.89], ["Zr", 13.01, -8.96, 2.74], ["Zr", 14.86, -13.2, -10.06], ["Zr", 14.76, -1.52, -8.23], ["Zr", 14.86, -13.21, -6.4], ["Zr", 14.85, -1.52, -4.58], ["Zr", 14.86, -13.23, -2.74], ["Zr", 14.72, -1.45, -0.94], ["Zr", 14.87, -13.21, 0.92], ["Zr", 14.84, -1.54, 2.79], ["Zr", 16.74, -5.88, -10.09], ["Zr", 16.73, -8.98, -8.24], ["Zr", 16.72, -5.89, -6.35], ["Zr", 16.72, -9.01, -4.58], ["Zr", 1.75, -5.87, -6.41], ["Zr", 1.88, -8.99, -4.57], ["Zr", 1.99, -5.93, -2.73], ["Zr", 1.9, -8.95, -0.92], ["Zr", 3.74, -13.18, -13.72], ["Zr", 3.81, -1.59, -11.9], ["Zr", 3.75, -13.19, -10.06], ["Zr", 3.71, -1.56, -8.27]]}, "notes_on_the_results": {"doubts": ["In r²SCAN, PBEsol and LDA the cells differ so much that the value is over 15% unsure.", "In r²SCAN, PBEsol and LDA a higher range of η moves the value by over 20%."]}, "run_times": ["relaxations with the learned potential PET-MAD, and not DFT, 5 runs (55 to 210 atoms): 17 to 92 s each on 4 vCPUs (AMD EPYC, Intel Xeon).", "PBEsol relaxation, in VASP, 4 runs (204 to 210 atoms): 2,226 to 6,876 s each on 32 vCPUs (AMD EPYC, Intel Xeon).", "r²SCAN single point with optical matrix elements, in VASP, 6 runs (204 to 210 atoms): 1,376 to 3,892 s each on 32 vCPUs (AMD EPYC, Intel Xeon).", "PBEsol single point with optical matrix elements, in VASP, 6 runs (204 to 210 atoms): 1,749 to 2,580 s each on 32 vCPUs (AMD EPYC, Intel Xeon).", "LDA single point with optical matrix elements, in VASP, 6 runs (204 to 210 atoms): 1,351 to 2,068 s each on 32 vCPUs (AMD EPYC, Intel Xeon)."]}